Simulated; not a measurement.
{"formula": "BaNiO3", "space_group": "P6_3/mmc", "property": "doping limits", "method": {"name": "r²SCAN supercells of the charged native defects, at one k-point, corrected for their size, and set against HSE06's band edges", "program": "VASP 6.6.1, with our DFT code for the band edges and the permittivity, and pydefect 0.10.1 for the correction", "known_error": "Where two crystals' limits differed by 0.75 eV or more, the one with the lower value had reached the higher measured carrier density in 26 of 26 p-type pairs, mostly against three oxides, and 36 of 47 n-type ones, and in wide gaps the limits can be too hopeful by 0.7 eV or more."}, "notes": ["A limit is the Fermi level at which the first of these native defects costs nothing, and says nothing of whether a dopant dissolves or is shallow.", "The remaining notes are on the crystal's structure and ground state.", "The gap in r²SCAN is typically 20 to 30% too narrow, by our tests."], "caution": "Some of these results are doubtful; see the notes after them.", "structure": {"cell": {"a": 5.65, "c": 4.779}, "sites": [["Ba", "2c", "1/3", "2/3", 0.25], ["Ni", "2a", 0, 0, 0], ["O", "6h", 0.8533, 0.7066, 0.25]], "relaxed_in": "r²SCAN", "starting_structure": "a calculated one from the Materials Project"}, "values": {"host_band_gap_eV": 3.25, "p_type_limit_above_valence_band_eV": 0.94, "n_type_limit_below_conduction_band_eV": 0.01, "growth_for_these_limits": "the best for each doping", "are_only_lower_bounds": true}, "ground_state": {"method": "r²SCAN", "program": "our DFT code", "energy_above_hull_meV_per_atom": 0, "magnetic_order": "none"}, "notes_on_the_results": {"notes": ["The limits are from vacancies of Ba, Ni and O; interstitial Ba, Ni and O; the antisites O on Ba, O on Ni, Ba on O, Ni on O, Ni on Ba and Ba on Ni. Net charges are in brackets, with any spin. With its electrons paired, each is taken at its usual charges, or, if it has none, at growing charges of both signs, up to one that is too great for it, and beyond 4 only as far as its ions' full charges lead. Unpaired electrons are tried where one of those states has a level for them. A listed state needn't be the defect's stable one anywhere in the gap, and at a high charge may include carriers that the host traps beside it. High spins are tried on an added Ni atom, but seldom on those around a defect. The supercell has 60 atoms, and its images lie 9.6 Å apart. There, at one mean-value k-point, away from Γ, VASP relaxed 93 defect structures with PBEsol, and then, with r²SCAN, each defect's best at each charge that it held. A relaxation stops, often at its first step in the second functional, once it is predicted to gain under 4 meV more in the first or 8 meV in the second, and that gain is counted. One that runs out of steps may have up to 50 meV left. The size correction (after Kumagai and Oba) uses a static permittivity of 12 to 103 by axis.", "Aligned by the mean electrostatic potential, HSE06's valence-band top lies 1.19 eV below r²SCAN's, and its conduction-band bottom 0.45 eV above r²SCAN's, whose gap is 1.61 eV with the supercell's settings. In compounds of Ni, HSE06's gap may err either way, and the limits with it, which we haven't checked. The chemical potentials are bounded by the crystal's competing phases, calculated in our DFT code with r²SCAN at 0 K, and by O₂ at 1000 K and 1 bar, with free energies from CODATA and the NIST-JANAF tables. Any lower form of its own formula is ignored.", "p-type limit: 0.94 eV, counted from the valence-band top into the gap. With the Fermi level there, the O vacancy (2+) costs nothing. This is in the growth that favours p-type doping most, with chemical potentials, counted from the elements at 0 K, of −4.42 eV for Ba, −2.07 eV for Ni and −1.10 eV for O, in equilibrium with O₂ gas at 1000 K and 1 bar and solid BaO from the Materials Project.", "In that growth, with the Fermi level at the valence-band top, the formation energies, in the order in which the donors would pin it, are −1.88 eV for the O vacancy (2+), −0.77 eV for the O vacancy (+, spin 1/2), −1.55 eV for Ba on O (4+), −0.54 eV for interstitial Ni (2+), −0.55 eV for Ba on O (3+, spin 1/2), −0.40 eV for Ni on O (3+, spin 1/2), 0.75 eV for Ni on O (2+, spin 1), 1.09 eV for Ba on O (2+), 2.57 eV for interstitial Ba (2+), 1.58 eV for interstitial Ni (+, spin 1/2), 2.46 eV for Ni on O (+, spin 3/2) and 3.57 eV for Ba on O (+, spin 1/2). For a lower form of interstitial Ba (2+) and interstitial Ba (+) there is only a rough estimate from PBEsol, by which each would pin the Fermi level later. Around the O vacancy (2+), its 2 nearest Ni (at first 1.87 Å away) move about 0.1 Å outwards.", "n-type limit: 0.01 eV, counted from the conduction-band bottom into the gap. With the Fermi level there, the Ni vacancy (4−) and Ni on O (4−, spin 1) cost nothing. By HSE06's edges that is too near the edge to tell whether n-type doping is hindered. This is in the growth that favours n-type doping most, with chemical potentials, counted from the elements at 0 K, of −5.28 eV for Ba, −1.21 eV for Ni and −1.10 eV for O, in equilibrium with O₂ gas at 1000 K and 1 bar.", "In that growth, with the Fermi level at the conduction-band bottom, the formation energies, in the order in which the acceptors would pin it, are −0.03 eV for the Ni vacancy (4−), −0.03 eV for Ni on O (4−, spin 1), 0.24 eV for the Ba vacancy (2−), 0.79 eV for Ni on O (3−, spin 3/2), 1.05 eV for the Ni vacancy (3−, spin 1/2), 2.21 eV for O on Ni (4−), 2.01 eV for Ni on O (2−, spin 1), 3.06 eV for O on Ni (3−, spin 1/2), 2.51 eV for O on Ba (2−), 1.81 eV for interstitial O (−, spin 1/2), 4.05 eV for O on Ni (2−), 3.08 eV for Ni on O (−, spin 1/2), 6.91 eV for Ba on Ni (2−), 5.35 eV for O on Ni (−, spin 1/2), 5.96 eV for Ba on O (−, spin 1/2) and 8.10 eV for Ba on Ni (−, spin 1/2). Around the Ni vacancy (4−), its 6 nearest O (at first 1.87 Å away) move about 0.25 Å outwards.", "Interstitial Ni (4+), interstitial Ni (3+), O on Ba (2+), O on Ba (+), O on Ni (2+), O on Ni (+), Ni on O (4+), Ni on Ba (2+), Ni on Ba (+) and O on Ba (−) are left out, since each doesn't hold that charge here, and takes electrons from the valence band or from distant atoms. Interstitial O (2−), O on Ba (4−), O on Ba (3−), O on Ni (6−), O on Ni (5−) and Ba on O (2−) are left out, since each doesn't hold that charge here, and gives electrons to the conduction band or to distant atoms. Whether a defect holds a charge was tested only in PBEsol or r²SCAN, so a state that is left out might be held with the Fermi level between r²SCAN's band edge and HSE06's. Both limits lie beyond r²SCAN's own band edges, so such a state could pin the Fermi level sooner.", "A self-trapped electron in the perfect crystal, which isn't counted here, costs nothing with the Fermi level 0.63 eV below the conduction-band bottom, so by this method it pins the Fermi level there first.", "The remaining notes are on the crystal's structure and ground state.", "The crystal's relaxation began in space group P6_3mc with 10 atoms in the primitive cell, and ended within 0.03 Å of the higher symmetry of space group P6_3/mmc."]}, "run_times": {"this_property": ["Our DFT code, r²SCAN single point (10 atoms, 80 k-points): 7 s on 4 vCPUs (AMD EPYC).", "Our DFT code, HSE06 single point with band energies (10 atoms, 80 k-points, bands at 2 k-points): 26 s on 16 vCPUs (AMD EPYC).", "Our DFT code, r²SCAN single point with band energies (10 atoms, 150 k-points, bands at 4 k-points): 11 s on 4 vCPUs (AMD EPYC).", "Our DFT code, r²SCAN DFPT Γ-point phonons, permittivity and Born charges with their ground state (10 atoms, 150 k-points, further k-points of its own for the field's response): 18 s on 16 vCPUs (AMD EPYC).", "Our DFT code, r²SCAN DFPT Γ-point phonons with their ground state (10 atoms, 576 k-points): 32 s on 16 vCPUs (AMD EPYC).", "pydefect, finite-size charge corrections, 129 runs: 2 to 3 s each on 4 vCPUs, summing to 5.0 min.", "Its runs, timed or not, include those on the perfect crystal, and any on an element, but not those behind its hull of competing phases."]}}